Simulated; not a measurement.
{"formula": "Cs3(B12H12)Cl", "space_group": "R-3m", "property": "phonon spectrum", "method": {"name": "harmonic phonons by finite displacements in r²SCAN", "program": "The DFT code for the forces and phonopy 4.13 for the interpolation, with our own scripts for the force constants and sums", "known_error": "In our tests of r²SCAN on insulators without moments, the highest optical frequency at Γ, without any longitudinal shift, was typically 1.3% from the measured one (91 crystals) and the entropy at 298 K 1.2% (62), with nine in ten within about 6 and 4%, but one soft polar mode was 30% too low."}, "notes": ["The force constants are from frozen waves at 4 distinct wavevectors, on a superlattice that is at least 14 Å across.", "The LO–TO splitting is from Born charges and ε∞ found by perturbation theory with r²SCAN.", "The sums over the modes are given whether or not the crystal survives to each temperature, and leave out anharmonicity and thermal expansion.", "An instability between the calculated wavevectors could be missed, as could a weak one to a uniform strain.", "The Debye temperature is that of a Debye spectrum with the same mean frequency, and can lie far from the usual one, which rests on the sound waves.", "The dispersion's lines are in the reciprocal axes of the conventional cell, and run from Γ up to the wave that doubles the primitive cell. A point with * is interpolated, which is least sure for the lowest branches, and can make a real mode imaginary. At ζ = 0 the longitudinal modes have their shift for that direction.", "Wavevectors q are in the reciprocal axes of the conventional cell.", "The remaining notes are on the crystal's structure and ground state.", "The gap in r²SCAN is typically 20 to 30% too narrow, by our tests."], "structure": {"cell": {"a": 10.387, "c": 11.784}, "sites": [["Cs", "9d", 0.5, 0, 0.5], ["B", "18h", 0.0569, 0.9431, 0.3862], ["B", "18h", 0.0922, 0.9078, 0.5271], ["H", "18h", 0.0976, 0.9024, 0.306], ["H", "18h", 0.1575, 0.8425, 0.5473], ["Cl", "3a", 0, 0, 0]], "relaxed_in": "r²SCAN", "starting_structure": "a calculated one from the Materials Project"}, "values": {"has_imaginary_modes": false, "highest_frequency_cm-1": 2606, "optical_frequencies_at_gamma_cm-1": [47, 47, 48, 49, 54, 54, 84, 86, 89, 89, 92, 92, 130, 130, 137, 547, 547, 554, 554, 559, 590, 594, 594, 598, 598, 689, 690, 690, 705, 721, 736, 736, 760, 765, 772, 772, 773, 781, 782, 782, 782, 785, 785, 804, 804, 876, 895, 895, 903, 949, 951, 951, 954, 954, 962, 963, 963, 976, 976, 979, 979, 983, 992, 992, 1000, 1000, 1074, 1096, 1096, 2539, 2543, 2543, 2548, 2548, 2554, 2577, 2577, 2584, 2586, 2586, 2606], "frequencies_at_zone_boundary_cm-1": {"q = (1/2, 0, 1/2)": [34, 36, 40, 41, 51, 52, 53, 54, 61, 82, 85, 87, 90, 105, 109, 115, 132, 138, 547, 551, 554, 554, 559, 589, 593, 594, 598, 599, 685, 689, 690, 705, 724, 737, 739, 762, 764, 772, 772, 775, 776, 782, 782, 783, 785, 786, 803, 804, 877, 895, 896, 904, 946, 950, 951, 954, 956, 961, 962, 962, 975, 976, 978, 979, 983, 992, 992, 1000, 1000, 1076, 1096, 1098, 2541, 2542, 2543, 2548, 2552, 2554, 2578, 2581, 2581, 2585, 2594, 2605], "q = (0, 1/2, 1)": [38, 40, 43, 48, 49, 50, 53, 60, 69, 81, 88, 91, 94, 105, 105, 113, 124, 139, 549, 553, 554, 554, 558, 589, 592, 594, 599, 599, 684, 687, 689, 705, 726, 738, 739, 763, 765, 771, 772, 773, 775, 782, 782, 783, 785, 786, 803, 804, 878, 895, 896, 904, 945, 946, 952, 954, 959, 961, 962, 963, 975, 976, 978, 979, 983, 992, 993, 999, 1000, 1076, 1097, 1098, 2541, 2542, 2544, 2548, 2549, 2557, 2576, 2580, 2582, 2587, 2592, 2604], "q = (0, 0, 3/2)": [40, 40, 44, 47, 50, 50, 55, 55, 68, 96, 99, 102, 102, 102, 102, 107, 107, 140, 553, 553, 554, 554, 558, 588, 592, 592, 600, 600, 685, 685, 687, 705, 728, 739, 739, 761, 767, 769, 773, 773, 775, 782, 782, 782, 785, 785, 804, 804, 879, 896, 896, 904, 945, 945, 946, 959, 959, 961, 961, 963, 975, 975, 979, 979, 983, 993, 993, 999, 1000, 1077, 1098, 1098, 2541, 2545, 2545, 2546, 2546, 2559, 2578, 2578, 2585, 2585, 2591, 2604]}, "dispersion_cm-1": {"(ζ, 0, 0)": {"ζ = 0": [0, 0, 0, 47, 47, 48, 49, 54, 54, 84, 86, 89, 92, 92, 121, 130, 130, 137, 547, 547, 554, 554, 559, 590, 594, 594, 598, 598, 689, 690, 690, 705, 721, 736, 737, 760, 765, 772, 772, 773, 781, 782, 782, 782, 785, 785, 804, 804, 876, 895, 895, 903, 949, 951, 951, 954, 954, 962, 963, 963, 976, 976, 979, 979, 983, 992, 992, 1000, 1000, 1074, 1096, 1098, 2539, 2543, 2543, 2548, 2554, 2556, 2577, 2582, 2584, 2586, 2586, 2606], "ζ = 3/4*": [38, 39, 45, 46, 48, 53, 54, 59, 65, 86, 91, 91, 95, 100, 108, 111, 121, 139, 550, 552, 554, 554, 558, 589, 593, 593, 599, 599, 685, 687, 688, 705, 726, 738, 739, 762, 765, 772, 773, 774, 775, 782, 782, 782, 785, 785, 803, 803, 878, 895, 895, 904, 946, 948, 948, 957, 958, 961, 962, 963, 975, 976, 979, 979, 983, 992, 993, 999, 1000, 1076, 1097, 1098, 2541, 2544, 2544, 2547, 2548, 2558, 2577, 2578, 2585, 2586, 2592, 2604], "ζ = 3/2": [38, 40, 43, 48, 49, 50, 53, 60, 69, 81, 88, 91, 94, 105, 105, 113, 124, 139, 549, 553, 554, 554, 558, 589, 592, 594, 599, 599, 684, 687, 689, 705, 726, 738, 739, 763, 765, 771, 772, 773, 775, 782, 782, 783, 785, 786, 803, 804, 878, 895, 896, 904, 945, 946, 952, 954, 959, 961, 962, 963, 975, 976, 978, 979, 983, 992, 993, 999, 1000, 1076, 1097, 1098, 2541, 2542, 2544, 2548, 2549, 2557, 2576, 2580, 2582, 2587, 2592, 2604]}, "(ζ, ζ, 0)": {"ζ = 0": [0, 0, 0, 47, 47, 48, 49, 54, 54, 84, 86, 89, 92, 92, 121, 130, 130, 137, 547, 547, 554, 554, 559, 590, 594, 594, 598, 598, 689, 690, 690, 705, 721, 736, 737, 760, 765, 772, 772, 773, 781, 782, 782, 782, 785, 785, 804, 804, 876, 895, 895, 903, 949, 951, 951, 954, 954, 962, 963, 963, 976, 976, 979, 979, 983, 992, 992, 1000, 1000, 1074, 1096, 1098, 2539, 2543, 2543, 2548, 2554, 2556, 2577, 2582, 2584, 2586, 2586, 2606], "ζ = 1/3*": [31, 36, 46, 48, 49, 50, 52, 59, 62, 81, 88, 90, 92, 100, 113, 113, 126, 138, 548, 551, 554, 554, 558, 589, 593, 594, 599, 599, 685, 687, 689, 705, 725, 737, 739, 764, 764, 772, 772, 775, 775, 782, 782, 783, 785, 785, 803, 804, 877, 895, 895, 904, 947, 947, 952, 954, 957, 961, 962, 963, 975, 976, 978, 979, 983, 992, 993, 999, 1000, 1076, 1097, 1098, 2541, 2542, 2544, 2548, 2550, 2557, 2577, 2580, 2582, 2587, 2591, 2605], "ζ = 1/2": [38, 40, 43, 48, 49, 50, 53, 60, 69, 81, 88, 91, 94, 105, 105, 113, 124, 139, 549, 553, 554, 554, 558, 589, 592, 594, 599, 599, 684, 687, 689, 705, 726, 738, 739, 763, 765, 771, 772, 773, 775, 782, 782, 783, 785, 786, 803, 804, 878, 895, 896, 904, 945, 946, 952, 954, 959, 961, 962, 963, 975, 976, 978, 979, 983, 992, 993, 999, 1000, 1076, 1097, 1098, 2541, 2542, 2544, 2548, 2549, 2557, 2576, 2580, 2582, 2587, 2592, 2604]}, "(0, 0, ζ)": {"ζ = 0": [0, 0, 0, 47, 47, 48, 50, 54, 54, 86, 89, 89, 92, 92, 117, 130, 130, 137, 547, 547, 554, 554, 559, 590, 594, 594, 598, 598, 689, 690, 690, 705, 722, 736, 736, 760, 765, 772, 772, 773, 781, 782, 782, 782, 785, 785, 804, 804, 876, 895, 895, 903, 949, 951, 951, 954, 954, 962, 963, 963, 976, 976, 979, 979, 983, 992, 992, 1000, 1000, 1076, 1096, 1096, 2539, 2543, 2543, 2548, 2548, 2554, 2577, 2577, 2586, 2586, 2597, 2606], "ζ = 3/4*": [36, 36, 43, 47, 47, 52, 57, 57, 68, 81, 90, 90, 98, 98, 102, 120, 120, 139, 550, 550, 554, 554, 559, 589, 593, 593, 599, 599, 687, 687, 688, 705, 725, 738, 738, 760, 765, 773, 773, 773, 778, 782, 782, 782, 785, 785, 803, 803, 877, 895, 895, 904, 948, 948, 948, 957, 957, 962, 962, 963, 976, 976, 979, 979, 983, 992, 992, 999, 1000, 1076, 1097, 1097, 2540, 2544, 2544, 2547, 2547, 2557, 2577, 2577, 2586, 2586, 2594, 2605], "ζ = 3/2": [40, 40, 44, 47, 50, 50, 55, 55, 68, 96, 99, 102, 102, 102, 102, 107, 107, 140, 553, 553, 554, 554, 558, 588, 592, 592, 600, 600, 685, 685, 687, 705, 728, 739, 739, 761, 767, 769, 773, 773, 775, 782, 782, 782, 785, 785, 804, 804, 879, 896, 896, 904, 945, 945, 946, 959, 959, 961, 961, 963, 975, 975, 979, 979, 983, 993, 993, 999, 1000, 1077, 1098, 1098, 2541, 2545, 2545, 2546, 2546, 2559, 2578, 2578, 2585, 2585, 2591, 2604]}}, "density_of_states": {"bin_width_cm-1": 200, "percent_of_modes": [21, 0, 12, 21, 26, 5, 0, 0, 0, 0, 0, 0, 13, 1]}, "mean_frequency_cm-1": 909, "mean_frequency_by_element_cm-1": {"Cs": 51, "B": 721, "H": 1380, "Cl": 94}, "debye_temperature_of_the_mean_frequency_K": 1745, "widest_gap_cm-1": 1441, "branch_groups": [{"branches": 9, "range_cm-1": [0, 69], "kinetic_energy_percent": {"Cs": 92}}, {"branches": 9, "range_cm-1": [81, 140], "kinetic_energy_percent": {"B": 53, "Cl": 31}}, {"branches": 5, "range_cm-1": [547, 559], "kinetic_energy_percent": {"B": 87, "H": 13}}, {"branches": 5, "range_cm-1": [588, 600], "kinetic_energy_percent": {"B": 90, "H": 10}}, {"branches": 3, "range_cm-1": [684, 690], "kinetic_energy_percent": {"B": 70, "H": 30}}, {"branches": 1, "range_cm-1": [705, 705], "kinetic_energy_percent": {"B": 75, "H": 25}}, {"branches": 1, "range_cm-1": [721, 728], "kinetic_energy_percent": {"B": 53, "H": 47}}, {"branches": 2, "range_cm-1": [736, 739], "kinetic_energy_percent": {"B": 55, "H": 45}}, {"branches": 11, "range_cm-1": [760, 786], "kinetic_energy_percent": {"B": 62, "H": 38}}, {"branches": 2, "range_cm-1": [803, 804], "kinetic_energy_percent": {"H": 57, "B": 43}}, {"branches": 1, "range_cm-1": [876, 879], "kinetic_energy_percent": {"B": 59, "H": 41}}, {"branches": 2, "range_cm-1": [895, 896], "kinetic_energy_percent": {"B": 51, "H": 49}}, {"branches": 1, "range_cm-1": [903, 904], "kinetic_energy_percent": {"H": 60, "B": 40}}, {"branches": 8, "range_cm-1": [945, 963], "kinetic_energy_percent": {"H": 63, "B": 37}}, {"branches": 5, "range_cm-1": [975, 983], "kinetic_energy_percent": {"H": 70, "B": 30}}, {"branches": 4, "range_cm-1": [992, 1000], "kinetic_energy_percent": {"H": 75, "B": 25}}, {"branches": 1, "range_cm-1": [1074, 1077], "kinetic_energy_percent": {"H": 54, "B": 46}}, {"branches": 2, "range_cm-1": [1096, 1098], "kinetic_energy_percent": {"H": 59, "B": 41}}, {"branches": 6, "range_cm-1": [2539, 2559], "kinetic_energy_percent": {"H": 91}}, {"branches": 5, "range_cm-1": [2576, 2597], "kinetic_energy_percent": {"H": 91}}, {"branches": 1, "range_cm-1": [2604, 2606], "kinetic_energy_percent": {"H": 91}}], "zero_point_energy_meV_per_atom": 169.1, "vibrational_free_energy_meV_per_atom": {"50 K": 169, "100 K": 166, "200 K": 158, "298 K": 147, "600 K": 90, "1000 K": -27}, "vibrational_entropy_J_per_K_mol_atoms": {"50 K": 2.7, "100 K": 5.7, "200 K": 9.6, "298 K": 13.1, "600 K": 23.0, "1000 K": 32.8}, "isochoric_heat_capacity_J_per_K_mol_atoms": {"50 K": 3.6, "100 K": 4.8, "200 K": 7.1, "298 K": 10.6, "600 K": 17.3, "1000 K": 20.9}, "isochoric_specific_heat_at_298_K_J_per_g_K": 0.513, "mean_on_site_force_constant_N_per_m": {"Cs": 24, "B": 444, "H": 151, "Cl": 19}, "rms_displacement_along_one_axis_at_298_K_Å": {"Cs": 0.167, "B": 0.133, "H": 0.191, "Cl": 0.177}, "rms_displacement_along_one_axis_at_0_K_Å": {"Cs": 0.052, "B": 0.065, "H": 0.137, "Cl": 0.074}, "rms_displacement_by_axis_at_298_K_Å": {"Cs": {"c": 0.175, "perpendicular to c": 0.163}, "B": {"c": 0.138, "perpendicular to c": 0.131}, "H": {"c": 0.198, "perpendicular to c": 0.188}, "Cl": {"c": 0.185, "perpendicular to c": 0.173}}}, "ground_state": {"method": "r²SCAN", "program": "dft", "energy_above_hull_meV_per_atom": 0, "magnetic_order": "none"}, "notes_on_the_results": {"notes": ["The optical frequencies at Γ are without the shift of the longitudinal modes, which takes none above the highest.", "The zone's boundary is listed only where a wave doubles the cell. The softest mode there has 91% of its kinetic energy on Cs. Cs moves furthest."]}, "run_times": {"this_property": ["r²SCAN single point (28 atoms, 32 k-points): 10 s on 4 vCPUs (AMD EPYC).", "r²SCAN single point, 81 runs: from 6 s (28 atoms, 32 k-points) to 20 s (56 atoms, 16 k-points) on 16 vCPUs, summing to 16 min.", "r²SCAN DFPT permittivity and Born charges with their ground state (28 atoms, 32 k-points, further k-points of its own for the field's response): 14 s on 16 vCPUs (AMD EPYC).", "phonopy, phonon spectrum and thermal properties from given force constants (28 atoms): 9 s on 4 vCPUs (Intel Xeon).", "phonopy, phonon density of states from given force constants (28 atoms): 2 s on 4 vCPUs (Intel Xeon).", "phonopy, phonon dispersion from given force constants (28 atoms): 2 s on 4 vCPUs (Intel Xeon).", "Together these used 4.4 vCPU-hours."]}}